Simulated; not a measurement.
{"formula": "KAg2MnCl8", "space_group": "P-1", "property": "Bader charges", "method": {"name": "r²SCAN+U+rVV10 (U = 1.7 eV on Mn), with Bader's analysis of the density", "program": "our DFT code", "known_error": "In our tests on over 100 crystals, our DFT code's and VASP's mean charges of an element differed by 0.01 e in the median, and by about 0.3 e at most, in perchlorates, where our DFT code's match a calculation with all the electrons."}, "notes": ["Sites are numbered by element in the order of the structure's list, and are given only where an element's atoms differ by 0.05 e or more.", "A Bader charge is not an oxidation state: in a salt it's usually smaller, and in an alloy it also counts how the atoms share the space.", "Our own script averages the atoms' charges, and gives any maximum of the density on a bond between two like atoms of a non-metal or metalloid to those atoms.", "The remaining notes are on the crystal's structure and ground state.", "r²SCAN+U+rVV10 can choose the wrong magnetic order, or give one to a crystal that really has none."], "caution": "The crystal's structure or ground state is in some doubt; see the notes after the results.", "structure": {"cell": {"a": 6.336, "b": 6.476, "c": 8.055, "alpha": 98.49, "beta": 115.43, "gamma": 80.15}, "sites": [["K", "1a", 0, 0, 0], ["Ag", "2i", 0.4593, 0.3866, 0.7652], ["Mn", "1b", 0, 0, 0.5], ["Cl", "2i", 0.1539, 0.2747, 0.4583], ["Cl", "2i", 0.2422, 0.7406, 0.3537], ["Cl", "2i", 0.2236, 0.4941, 0.9485], ["Cl", "2i", 0.315, 0.9521, 0.7778]], "relaxed_in": "r²SCAN+U+rVV10 (U = 1.7 eV on Mn)", "starting_structure": "a calculated one from the Alexandria database"}, "values": {"mean_charges_e": {"K": 0.88, "Ag": 0.82, "Mn": 1.6, "Cl": -0.52}, "charges_of_unlike_sites_e": {"Cl1": -0.48, "Cl2": -0.56, "Cl3": -0.42, "Cl4": -0.59}, "mean_basin_volumes_Å3": {"K": 21.9, "Ag": 19.2, "Mn": 9.4, "Cl": 27.7}}, "ground_state": {"method": "r²SCAN+U+rVV10", "program": "our DFT code", "energy_above_hull_meV_per_atom": 57, "magnetic_order": "antiferromagnetic"}, "notes_on_the_results": {"notes": ["The remaining notes are on the crystal's structure and ground state.", "The crystal's relaxation moved far from the starting structure.", "Started from a learned potential's guess instead, DFT relaxes the crystal into another form, with space group P-1 and 25.04 Å³ per atom, which is 12 meV per atom lower, and which the energy above the hull doesn't count.", "The crystal has moments on Ag, which has no U, and in our tests on such compounds the gap in r²SCAN+U+rVV10 was typically a third of HSE06's."]}, "run_times": {"this_property": ["Our DFT code, r²SCAN+U+rVV10 single point with Bader charges (24 atoms, 72 k-points, spin-polarised): 93 s on 16 vCPUs (Intel Xeon)."]}}